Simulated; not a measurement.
{"formula": "BaMo3O10", "space_group": "P2_1/c", "property": "Bader charges", "method": {"name": "r²SCAN, with Bader's analysis of the density", "program": "our DFT code", "known_error": "In our tests on over 100 crystals, our DFT code's and VASP's mean charges of an element differed by 0.01 e in the median, and by about 0.3 e at most, in perchlorates, where our DFT code's match a calculation with all the electrons."}, "notes": ["Sites are numbered by element in the order of the structure's list, and are given only where an element's atoms differ by 0.05 e or more.", "A Bader charge is not an oxidation state: in a salt it's usually smaller, and in an alloy it also counts how the atoms share the space.", "Our own script averages the atoms' charges, and gives any maximum of the density on a bond between two like atoms of a non-metal or metalloid to those atoms.", "The remaining notes are on the crystal's structure and ground state.", "The gap in r²SCAN is typically 20 to 30% too narrow, by our tests."], "structure": {"cell": {"a": 7.064, "b": 7.571, "c": 15.137, "beta": 106.35}, "sites": [["Ba", "4e", 0.1779, 0.1278, 0.3165], ["Mo", "4e", 0.2818, 0.137, 0.6002], ["Mo", "4e", 0.3296, 0.6473, 0.6348], ["Mo", "4e", 0.3479, 0.6276, 0.4148], ["O", "4e", 0.1069, 0.1468, 0.6607], ["O", "4e", 0.111, 0.6113, 0.6617], ["O", "4e", 0.1466, 0.1297, 0.4877], ["O", "4e", 0.189, 0.6152, 0.3066], ["O", "4e", 0.1961, 0.6359, 0.4909], ["O", "4e", 0.3439, 0.6128, 0.1195], ["O", "4e", 0.3663, 0.1205, 0.1149], ["O", "4e", 0.4332, 0.6394, 0.9157], ["O", "4e", 0.4318, 0.1128, 0.929], ["O", "4e", 0.4954, 0.135, 0.7577]], "relaxed_in": "r²SCAN", "starting_structure": "a calculated one from the Alexandria database"}, "values": {"mean_charges_e": {"Ba": 1.73, "Mo": 2.82, "O": -1.02}, "charges_of_unlike_sites_e": {"Mo1": 2.83, "Mo2": 2.83, "Mo3": 2.78, "O1": -0.95, "O2": -0.94, "O3": -0.88, "O4": -0.91, "O5": -0.99, "O6": -1.07, "O7": -1.16, "O8": -1.11, "O9": -1.19, "O10": -0.98}, "mean_basin_volumes_Å3": {"Ba": 24.1, "Mo": 9.1, "O": 14.3}}, "ground_state": {"method": "r²SCAN", "program": "our DFT code", "energy_above_hull_meV_per_atom": 6, "magnetic_order": "none"}, "run_times": {"this_property": ["Our DFT code, r²SCAN single point with Bader charges (56 atoms, 48 k-points): 44 s on 16 vCPUs (AMD EPYC)."]}}